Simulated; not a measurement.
{"formula": "Ti2WP2", "space_group": "P4/mbm", "property": "plasma frequency and Fermi velocity", "method": {"name": "r²SCAN", "program": "The DFT code and BoltzTraP2 26.3.1", "known_error": "In our tests on 28 metals, its plasma frequencies missed the measured ones by 13% in the median and were mostly too high, most of all in the magnets Fe and FeSn, at 1.7 and 2.6 times the measured."}, "notes": ["BoltzTraP2 interpolated the bands from 360 irreducible k-points. The sums over the Fermi surface are at 300 K, without spin–orbit coupling. The plasma frequency is Drude's, unscreened. All electrons are taken to have one mean free path λ, which isn't calculated. Correlations that make electrons heavier are left out."], "values": {"plasma_frequency_eV": 4.62, "rms_fermi_velocity_1e5_m_per_s": 4.91, "resistivity_times_mean_free_path_1e-16_ohm_m2": 11.8, "lowest_plasma_frequency_eV": 4.51, "highest_plasma_frequency_eV": 4.83, "resistivity_times_mean_free_path_along_best_axis_1e-16_ohm_m2": 9.88, "resistivity_times_mean_free_path_along_worst_axis_1e-16_ohm_m2": 13.1}, "structure": {"cell": {"a": 6.399, "c": 3.437}, "sites": [["Ti", "4g", 0.1587, 0.6587, 0], ["W", "2b", 0, 0, 0.5], ["P", "4h", 0.3595, 0.8595, 0.5]], "relaxed_in": "r²SCAN", "starting_structure": "a calculated one from the Alexandria database"}, "ground_state": {"method": "r²SCAN", "program": "dft", "energy_above_hull_meV_per_atom": 129, "magnetic_order": "none"}, "notes_on_the_results": {"notes": ["The plasma frequency is 4.51 eV in the ab plane and 4.83 along c, with a root mean square of 4.62. On their own k-mesh, these sums have 0.48 states per eV and atom at the Fermi level.", "The resistivity times λ is 13.1 × 10⁻¹⁶ Ω m² in the ab plane and 9.88 along c, with a harmonic mean of 11.8."]}, "run_times": {"this_property": ["r²SCAN single point with band energies (10 atoms, 300 k-points, bands at 64 k-points): 23 s on 4 vCPUs (Intel Xeon).", "r²SCAN single point with band energies, 4 runs (10 atoms, 300 k-points): from 8 s (bands at 156 k-points) to 15 s (bands at 360 k-points) on 16 vCPUs (Intel Xeon), summing to 43 s.", "BoltzTraP2, band interpolation and Boltzmann transport, 3 runs (10 atoms, 6 bands): from 4 s (64 irreducible k-points) to 6 s (360 irreducible k-points) on 4 vCPUs (AMD EPYC), summing to 14 s.", "Together these used 14 vCPU-minutes."]}}